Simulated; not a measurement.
{"material": "amorphous SiO₂/largely crystalline HfO₂ with an oxide layer of 75% Ta and 25% In", "family": "dipole layers between amorphous silica and largely crystalline hafnia", "design": {"dopant": "In", "codopant": "Ta", "share": 75}, "added_cations_1e14_per_cm2": {"In": 1.81, "Ta": 5.44}, "method": "Learned potentials made this structure. NEP89 quenched the two films, and PET-MAD relaxed them, and then, with every mass set to 25 u, melted the middle of the stack at 5000 K, held it at 3200 K for 4.5 ps, cooled it to 1400 K in 9 ps and then to 100 K, and relaxed it. r²SCAN at 500 eV (PAW, Γ point, dipole correction) then relaxed it for up to 12 steps, towards 0.12 eV/Å. Atoms tagged 0 stayed where the potentials put them, and those tagged 2 moved as one body. The undoped stacks' and crystalline oxides' values were calculated beforehand in the DFT code, with the same PAW files. A threshold shift is the vacuum step of a blank, which is the same stack with a layer of HfO₂, less this stack's.", "check_against_measurements": "This method missed its check: for six elements, differences between mean shifts were 0.32 V off, where 0.25 was allowed and predicting no change gives 0.44. That supports a large change's direction, and not its size. The other quantities are unchecked. No measured shift was compared for In.", "limits": "There is no silicon channel, gate metal or fixed charge, and the layer was put at the interface by hand. The potentials have no explicit long-range electrostatics. PET-MAD's energies favour large dipoles more than r²SCAN's do, so it probably exaggerates differences between layers. The slab's free faces can set its gap. The melt's height is fixed by an assumed volume for each oxide, which the added thickness mostly repeats.", "note": "This is one small glass. Its step scatters from glass to glass by 0.6 to 1.2 V, depending on the layer, so only the mean of many is a prediction. A state's shares are as the DFT code divides it among the atoms, and another division would give other shares.", "zero_of_the_shifts": "The blank only adds HfO₂ to HfO₂, which should shift nothing, yet its vacuum step lies 0.26 ± 0.05 V from that of the stack with no layer, for an unknown cause. So the zero of these shifts is unsure by about that much, and those from the blank were mostly more negative than the measured ones. This layer's mean shift is negative from the blank and positive from the stack with no layer, so the calculation doesn't show which way it moves a threshold.", "threshold_shift_of_all_cells_V": {"mean": -0.148, "standard_error": 0.063, "cells": 125, "mean_from_the_stack_with_no_layer": 0.108}, "r2SCAN": {"vacuum_step_hafnia_less_silica_eV": -1.292, "slab_gap_eV": 3.589, "highest_filled_state_shares": {"Si": 0.0, "O": 0.95, "Hf": 0.04, "Ta": 0.0, "In": 0.01}, "lowest_empty_state_shares": {"Si": 0.0, "O": 0.45, "Hf": 0.06, "Ta": 0.14, "In": 0.34}, "threshold_shift_V": -0.235, "largest_force_left_eV_per_angstrom": 0.065, "dopants": {"In": {"effective_coordination_number": 4.09, "oxygen_bond_angstrom": 2.092, "share_of_its_oxygens_on_Si": 0.11, "share_of_its_oxygens_on_Hf": 0.67}, "Ta": {"effective_coordination_number": 4.56, "oxygen_bond_angstrom": 1.913, "share_of_its_oxygens_on_Si": 0.31, "share_of_its_oxygens_on_Hf": 0.46}}, "Si_O_Si_bridges": 43, "oxygens_on_one_Si": 10, "O_O_bonds": 0}, "structure_from_the_learned_potentials": {"cell_angstrom": [10.5, 10.5, 30.0], "elements": "Si Si O O Si O Si O Si Si O O O O O O Si O O Si O O Si O O O O O Si O O O O Si O O Si Si O O Si O Si Si O O Si Si O O O O O O Si O O O O O O O Si O O Si O Si Si O O Si O O O Hf Hf O Hf Hf O Hf Hf O O O O O O Hf O O O O O O O O O Hf Hf O O O Hf Hf O O O Hf O O O O Hf O Hf O O Hf Hf O Hf Hf Hf Hf O O O O O Hf O Hf O O O O O Hf O O O Hf O O O O O Ta Ta In O O In O O O O Ta Ta O O Ta O O O O Ta O", "tags": "10101111000111100010000110110000000110011110001110101001110001100001000111221222111212212211122122212112111212222121112212112121112222112121112211111111111111111111111111", "positions_angstrom": [[8.619, 4.077, 13.464], [3.743, 7.962, 6.419], [10.315, 7.39, 13.521], [6.683, 7.696, 8.314], [9.94, 6.424, 12.272], [1.296, 7.88, 9.718], [6.985, 10.102, 12.287], [2.718, 5.628, 9.467], [7.82, 4.75, 7.472], [2.595, 2.684, 7.749], [5.491, 1.182, 6.585], [2.121, 3.15, 11.933], [6.153, 6.246, 17.207], [6.441, 0.058, 13.718], [5.978, 10.279, 10.979], [7.615, 5.301, 8.991], [2.109, 6.927, 8.729], [10.08, 1.79, 8.585], [6.213, 6.64, 10.758], [6.416, 6.373, 9.199], [4.412, 10.348, 8.548], [3.906, 3.559, 8.068], [4.159, 0.345, 7.011], [8.374, 0.406, 11.975], [4.902, 7.901, 15.519], [9.396, 4.462, 7.309], [4.471, 2.865, 12.908], [4.057, 1.462, 10.714], [6.806, 7.455, 6.702], [1.114, 6.364, 7.597], [6.284, 1.548, 9.082], [2.072, 2.208, 9.185], [2.573, 7.153, 5.567], [4.028, 4.717, 9.189], [5.128, 5.672, 8.536], [0.218, 3.765, 10.264], [10.208, 8.192, 9.862], [6.64, 1.864, 7.516], [7.368, 5.939, 6.447], [0.766, 5.461, 12.166], [0.369, 0.887, 14.817], [4.989, 3.989, 15.522], [9.974, 0.248, 11.82], [9.496, 8.738, 6.774], [3.752, 9.564, 6.119], [1.523, 3.654, 7.075], [3.672, 2.832, 11.497], [0.546, 2.272, 9.734], [4.334, 4.051, 10.628], [0.493, 5.216, 5.379], [4.7, 8.014, 12.473], [6.892, 3.44, 7.239], [9.916, 3.311, 12.776], [9.544, 8.254, 8.335], [1.056, 6.641, 6.005], [9.569, 7.03, 10.812], [10.144, 9.482, 10.817], [0.3, 1.365, 11.015], [3.296, 7.754, 7.984], [2.926, 1.389, 6.858], [8.011, 1.134, 7.119], [0.177, 0.366, 13.285], [0.654, 3.88, 11.835], [10.473, 7.84, 5.822], [5.292, 7.533, 6.087], [9.605, 1.288, 7.091], [10.063, 10.273, 6.709], [5.167, 0.624, 9.846], [0.107, 3.94, 6.371], [7.954, 8.522, 6.232], [10.096, 2.412, 5.983], [6.168, 7.31, 12.214], [3.083, 0.704, 19.024], [2.33, 8.027, 14.041], [1.919, 4.065, 22.804], [8.639, 0.564, 24.186], [7.096, 9.188, 19.2], [4.638, 7.57, 22.61], [3.392, 0.566, 24.195], [6.053, 2.316, 23.085], [6.398, 3.926, 19.009], [9.674, 9.649, 17.255], [1.387, 2.302, 18.77], [9.89, 4.068, 22.6], [0.582, 9.334, 20.937], [9.889, 0.567, 22.604], [4.688, 2.32, 24.562], [2.679, 7.39, 19.114], [4.638, 0.57, 22.608], [0.806, 5.816, 23.086], [8.737, 3.995, 15.081], [8.448, 9.3, 20.744], [8.235, 2.107, 20.509], [9.887, 7.567, 22.6], [1.918, 7.568, 22.805], [8.668, 0.25, 18.744], [9.936, 2.319, 24.56], [7.496, 9.317, 24.609], [7.496, 5.812, 24.614], [1.873, 9.323, 19.242], [6.053, 9.316, 23.088], [2.744, 2.347, 17.078], [5.281, 2.319, 20.887], [2.246, 2.316, 24.621], [9.746, 7.726, 20.481], [9.503, 0.686, 20.595], [3.283, 9.303, 20.735], [2.247, 9.317, 24.62], [3.019, 9.094, 17.382], [3.391, 7.566, 24.197], [7.168, 0.566, 22.794], [4.638, 4.074, 22.61], [1.918, 0.566, 22.807], [0.666, 1.841, 20.598], [0.805, 2.316, 23.089], [5.808, 9.292, 20.967], [4.216, 7.288, 17.33], [3.32, 5.762, 20.973], [9.937, 9.312, 24.56], [8.642, 7.563, 24.186], [7.314, 2.026, 18.696], [7.495, 2.314, 24.609], [4.572, 0.435, 20.473], [4.344, 7.521, 20.579], [0.804, 9.316, 23.088], [1.974, 5.473, 19.49], [7.168, 4.066, 22.795], [4.721, 0.422, 16.14], [9.616, 0.23, 15.616], [0.467, 6.056, 20.698], [7.165, 7.564, 22.802], [3.391, 4.066, 24.196], [9.937, 5.814, 24.557], [8.641, 4.064, 24.185], [8.713, 4.926, 17.589], [0.882, 0.263, 18.029], [4.688, 5.817, 24.572], [8.021, 7.143, 19.374], [2.245, 5.817, 24.616], [4.66, 4.212, 20.408], [1.237, 4.376, 17.825], [5.326, 8.082, 18.848], [4.69, 9.319, 24.566], [6.051, 5.814, 23.093], [6.071, 6.172, 13.406], [7.332, 1.833, 16.786], [0.019, 8.343, 18.727], [2.736, 3.545, 19.825], [7.645, 9.198, 17.12], [4.001, 7.219, 14.042], [5.344, 4.29, 13.764], [6.787, 0.21, 15.699], [7.084, 3.598, 13.239], [8.677, 5.553, 12.777], [3.202, 4.328, 16.62], [3.93, 5.365, 18.335], [3.696, 5.398, 13.611], [7.286, 8.468, 12.343], [0.382, 2.466, 15.304], [0.957, 7.056, 15.028], [7.246, 5.598, 18.46], [9.994, 2.607, 17.939], [0.175, 8.178, 16.18], [3.052, 0.435, 16.763], [1.843, 0.328, 15.302], [0.464, 5.303, 15.508], [2.8, 6.372, 15.985], [5.833, 5.898, 20.786], [10.064, 3.828, 16.446], [6.024, 0.482, 19.012]]}, "structure_after_r2SCAN": {"cell_angstrom": [10.5, 10.5, 30.0], "elements": "Si Si O O Si O Si O Si Si O O O O O O Si O O Si O O Si O O O O O Si O O O O Si O O Si Si O O Si O Si Si O O Si Si O O O O O O Si O O O O O O O Si O O Si O Si Si O O Si O O O Hf Hf O Hf Hf O Hf Hf O O O O O O Hf O O O O O O O O O Hf Hf O O O Hf Hf O O O Hf O O O O Hf O Hf O O Hf Hf O Hf Hf Hf Hf O O O O O Hf O Hf O O O O O Hf O O O Hf O O O O O Ta Ta In O O In O O O O Ta Ta O O Ta O O O O Ta O", "tags": "10101111000111100010000110110000000110011110001110101001110001100001000111221222111212212211122122212112111212222121112212112121112222112121112211111111111111111111111111", "positions_angstrom": [[8.597, 4.03, 13.339], [3.743, 7.962, 6.419], [10.191, 7.41, 13.386], [6.683, 7.696, 8.314], [9.912, 6.384, 12.172], [1.314, 7.904, 9.705], [7.003, 10.069, 12.174], [2.716, 5.627, 9.472], [7.82, 4.75, 7.472], [2.595, 2.684, 7.749], [5.491, 1.182, 6.585], [2.132, 3.115, 11.93], [6.08, 6.23, 17.094], [6.411, 0.022, 13.576], [5.991, 10.205, 10.885], [7.615, 5.301, 8.991], [2.109, 6.927, 8.729], [10.08, 1.79, 8.585], [6.239, 6.592, 10.756], [6.416, 6.373, 9.199], [4.412, 10.348, 8.548], [3.906, 3.559, 8.068], [4.159, 0.345, 7.011], [8.359, 0.425, 11.861], [4.83, 7.883, 15.333], [9.396, 4.462, 7.309], [4.483, 2.794, 12.891], [4.063, 1.432, 10.699], [6.806, 7.455, 6.702], [1.114, 6.364, 7.597], [6.284, 1.548, 9.082], [2.072, 2.208, 9.185], [2.573, 7.153, 5.567], [4.028, 4.717, 9.189], [5.128, 5.672, 8.536], [0.232, 3.755, 10.267], [10.219, 8.172, 9.835], [6.64, 1.864, 7.516], [7.368, 5.939, 6.447], [0.768, 5.441, 12.194], [0.326, 0.931, 14.729], [5.042, 4.003, 15.418], [9.957, 0.232, 11.758], [9.496, 8.738, 6.774], [3.752, 9.564, 6.119], [1.523, 3.654, 7.075], [3.684, 2.796, 11.486], [0.553, 2.267, 9.723], [4.334, 4.027, 10.62], [0.493, 5.216, 5.379], [4.758, 8.01, 12.368], [6.892, 3.44, 7.239], [9.937, 3.266, 12.748], [9.544, 8.254, 8.335], [1.056, 6.641, 6.005], [9.596, 6.944, 10.694], [10.114, 9.422, 10.825], [0.328, 1.31, 10.96], [3.296, 7.754, 7.984], [2.926, 1.389, 6.858], [8.011, 1.134, 7.119], [0.145, 0.386, 13.213], [0.678, 3.858, 11.832], [10.473, 7.84, 5.822], [5.292, 7.533, 6.087], [9.605, 1.288, 7.091], [10.063, 10.273, 6.709], [5.17, 0.609, 9.824], [0.107, 3.94, 6.371], [7.954, 8.522, 6.232], [10.096, 2.412, 5.983], [6.229, 7.294, 12.19], [3.098, 0.69, 18.763], [2.273, 7.921, 13.728], [1.928, 4.032, 22.546], [8.647, 0.531, 23.928], [7.085, 9.234, 18.97], [4.646, 7.537, 22.352], [3.401, 0.534, 23.937], [6.062, 2.283, 22.827], [6.273, 3.799, 18.792], [9.66, 9.596, 17.061], [1.321, 2.289, 18.572], [9.898, 4.036, 22.341], [0.578, 9.305, 20.691], [9.897, 0.534, 22.345], [4.697, 2.287, 24.304], [2.661, 7.371, 18.885], [4.646, 0.537, 22.349], [0.814, 5.784, 22.827], [8.654, 4.049, 14.961], [8.449, 9.29, 20.517], [8.209, 2.045, 20.327], [9.895, 7.535, 22.342], [1.927, 7.535, 22.547], [8.679, 0.213, 18.508], [9.945, 2.286, 24.301], [7.505, 9.284, 24.351], [7.504, 5.779, 24.356], [1.863, 9.307, 19.017], [6.061, 9.284, 22.829], [2.706, 2.356, 16.895], [5.212, 2.283, 20.708], [2.254, 2.284, 24.363], [9.723, 7.697, 20.235], [9.503, 0.655, 20.36], [3.284, 9.3, 20.481], [2.255, 9.284, 24.362], [2.975, 9.087, 17.154], [3.399, 7.534, 23.939], [7.176, 0.533, 22.536], [4.647, 4.041, 22.352], [1.926, 0.534, 22.549], [0.665, 1.852, 20.41], [0.814, 2.283, 22.831], [5.804, 9.251, 20.718], [4.168, 7.266, 17.119], [3.362, 5.744, 20.711], [9.946, 9.28, 24.302], [8.65, 7.53, 23.928], [7.583, 2.152, 18.373], [7.503, 2.281, 24.35], [4.62, 0.436, 20.189], [4.321, 7.547, 20.323], [0.813, 9.283, 22.83], [1.962, 5.453, 19.274], [7.177, 4.034, 22.537], [4.719, 0.428, 15.938], [9.572, 0.24, 15.484], [0.479, 6.044, 20.485], [7.173, 7.531, 22.544], [3.399, 4.033, 23.938], [9.945, 5.781, 24.298], [8.65, 4.031, 23.926], [8.516, 4.753, 17.579], [0.835, 0.273, 17.873], [4.696, 5.784, 24.313], [8.017, 7.137, 19.161], [2.253, 5.784, 24.358], [4.615, 4.118, 20.144], [1.09, 4.308, 17.692], [5.268, 8.15, 18.585], [4.698, 9.286, 24.308], [6.059, 5.781, 22.835], [6.126, 6.156, 13.371], [7.328, 1.822, 16.506], [0.028, 8.289, 18.492], [2.716, 3.513, 19.592], [7.643, 9.141, 16.899], [3.956, 7.161, 13.851], [5.396, 4.252, 13.66], [6.781, 0.145, 15.538], [7.096, 3.51, 13.055], [8.658, 5.482, 12.612], [3.17, 4.278, 16.36], [3.819, 5.339, 18.046], [3.756, 5.33, 13.39], [7.356, 8.446, 12.264], [0.288, 2.494, 15.273], [0.912, 7.044, 14.822], [7.054, 5.587, 18.438], [9.795, 2.558, 17.879], [0.315, 8.281, 15.946], [3.065, 0.441, 16.584], [1.817, 0.392, 15.152], [0.281, 5.388, 15.491], [2.757, 6.302, 15.694], [5.881, 5.856, 20.309], [9.916, 3.866, 16.376], [6.123, 0.549, 18.818]]}, "run_times": ["melt and quench of 2 cells with the learned potential PET-MAD, 64 runs (170 atoms): 2,376 to 5,275 s each on 4 vCPUs (AMD EPYC, Intel Xeon).", "r²SCAN relaxation, 128 runs (170 atoms): 103 to 959 s each on 16 vCPUs (AMD EPYC, Intel Xeon).", "HSE06 single point, 4 runs (170 atoms): 453 to 756 s each on 16 vCPUs (AMD EPYC, Intel Xeon)."]}